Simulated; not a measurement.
{"formula": "RbBa2BiO5", "space_group": "Immm", "property": "phonon spectrum", "method": {"name": "harmonic phonons by finite displacements in r²SCAN", "program": "The DFT code for the forces and phonopy 4.13 for the interpolation, with our own scripts for the force constants and sums", "known_error": "In our tests of r²SCAN on insulators without moments, the highest optical frequency at Γ, without any longitudinal shift, was typically 1.3% from the measured one (91 crystals) and the entropy at 298 K 1.2% (62), with nine in ten within about 6 and 4%, but one soft polar mode was 30% too low."}, "notes": ["The force constants are from frozen waves at 5 distinct wavevectors, on a superlattice that is at least 8 Å across.", "The LO–TO splitting is from Born charges and ε∞ found by perturbation theory with r²SCAN.", "The optical frequencies at Γ are without the shift of the longitudinal modes.", "On a superlattice under 10 Å across the displacements may be off by 5% or more, since it has few of the long waves on which they rest.", "The sums over the modes are given whether or not the crystal survives to each temperature, and leave out anharmonicity and thermal expansion.", "An instability between the calculated wavevectors could be missed, as could a weak one to a uniform strain.", "The Debye temperature is that of a Debye spectrum with the same mean frequency, and can lie far from the usual one, which rests on the sound waves.", "The dispersion's lines are in the reciprocal axes of the conventional cell, and run from Γ up to the wave that doubles the primitive cell. A point with * is interpolated, which is least sure for the lowest branches, and can make a real mode imaginary. At ζ = 0 the longitudinal modes have their shift for that direction. On a superlattice under 10 Å across, a low mode with * can be off by half or more, as one was in our test of HfVGe.", "Wavevectors q are in the reciprocal axes of the conventional cell.", "The vibrations are calculated without spin–orbit coupling, which can shift them with such heavy atoms.", "The remaining notes are on the crystal's structure and ground state.", "The gap in r²SCAN is typically 20 to 30% too narrow, by our tests."], "structure": {"cell": {"a": 4.304, "b": 6.557, "c": 12.162}, "sites": [["Rb", "2a", 0, 0, 0], ["Ba", "4j", 0.5, 0, 0.2757], ["Bi", "2c", 0.5, 0.5, 0], ["O", "2d", 0.5, 0, 0.5], ["O", "8l", 0, 0.2171, 0.3715]], "relaxed_in": "r²SCAN", "starting_structure": "a calculated one from the Alexandria database"}, "values": {"has_imaginary_modes": false, "highest_frequency_cm-1": 623, "optical_frequencies_at_gamma_cm-1": [46, 62, 77, 99, 102, 110, 111, 124, 143, 163, 183, 189, 214, 231, 235, 264, 278, 306, 352, 438, 459, 511, 520, 553], "highest_longitudinal_frequency_at_gamma_cm-1": 588, "frequencies_at_zone_boundary_cm-1": {"q = (0, 1/2, 1/2)": [37, 43, 50, 66, 71, 88, 97, 112, 112, 112, 124, 151, 162, 174, 202, 212, 224, 234, 278, 311, 326, 339, 487, 503, 520, 521, 565], "q = (0, 0, 1)": [42, 50, 51, 64, 72, 76, 76, 100, 116, 116, 132, 145, 148, 166, 207, 209, 216, 240, 268, 283, 365, 373, 425, 467, 521, 557, 578], "q = (1/2, 0, 1/2)": [52, 60, 64, 69, 76, 88, 106, 108, 109, 124, 129, 130, 161, 181, 194, 214, 249, 269, 284, 314, 346, 354, 430, 464, 496, 519, 623], "q = (1/2, 1/2, 0)": [58, 60, 61, 66, 84, 92, 95, 102, 114, 120, 136, 149, 161, 178, 194, 217, 266, 273, 302, 306, 325, 343, 459, 487, 491, 500, 622]}, "dispersion_cm-1": {"(ζ, 0, 0)": {"ζ = 0": [0, 0, 0, 52, 62, 77, 99, 102, 111, 115, 124, 143, 163, 183, 189, 231, 235, 264, 278, 306, 352, 367, 438, 459, 511, 553, 588], "ζ = 1/2*": [51, 59, 63, 66, 81, 94, 106, 108, 108, 121, 124, 127, 162, 182, 194, 215, 248, 271, 284, 312, 345, 356, 430, 464, 495, 519, 623], "ζ = 1": [42, 50, 51, 64, 72, 76, 76, 100, 116, 116, 132, 145, 148, 166, 207, 209, 216, 240, 268, 283, 365, 373, 425, 467, 521, 557, 578]}, "(0, ζ, 0)": {"ζ = 0": [0, 0, 0, 46, 68, 77, 99, 110, 111, 124, 128, 143, 166, 183, 189, 214, 231, 235, 278, 302, 306, 352, 438, 511, 520, 553, 554], "ζ = 1/2*": [34, 46, 58, 68, 71, 84, 88, 110, 112, 114, 137, 141, 164, 174, 202, 211, 225, 234, 277, 315, 321, 339, 488, 510, 513, 521, 566], "ζ = 1": [42, 50, 51, 64, 72, 76, 76, 100, 116, 116, 132, 145, 148, 166, 207, 209, 216, 240, 268, 283, 365, 373, 425, 467, 521, 557, 578]}, "(0, 0, ζ)": {"ζ = 0": [0, 0, 0, 46, 62, 81, 99, 102, 110, 111, 124, 143, 163, 189, 198, 214, 231, 235, 264, 282, 352, 396, 438, 459, 520, 553, 577], "ζ = 1/2*": [30, 30, 45, 62, 63, 80, 88, 92, 112, 114, 125, 139, 165, 184, 195, 211, 226, 238, 266, 283, 356, 387, 431, 463, 520, 556, 577], "ζ = 1": [42, 50, 51, 64, 72, 76, 76, 100, 116, 116, 132, 145, 148, 166, 207, 209, 216, 240, 268, 283, 365, 373, 425, 467, 521, 557, 578]}}, "density_of_states": {"bin_width_cm-1": 40, "percent_of_modes": [1, 17, 16, 12, 7, 8, 6, 6, 7, 1, 1, 5, 7, 2, 1, 2]}, "mean_frequency_cm-1": 229, "mean_frequency_by_element_cm-1": {"Rb": 64, "Ba": 111, "Bi": 156, "O": 323}, "debye_temperature_of_the_mean_frequency_K": 439, "widest_gap_cm-1": 29, "branch_groups": [{"branches": 22, "range_cm-1": [0, 396], "kinetic_energy_percent": {"O": 46, "Ba": 27, "Rb": 14, "Bi": 13}}, {"branches": 5, "range_cm-1": [425, 623], "kinetic_energy_percent": {"O": 97}}], "zero_point_energy_meV_per_atom": 42.5, "vibrational_free_energy_meV_per_atom": {"50 K": 42, "100 K": 38, "200 K": 20, "298 K": -7, "600 K": -131, "1000 K": -354}, "vibrational_entropy_J_per_K_mol_atoms": {"50 K": 4.1, "100 K": 11.1, "200 K": 22.5, "298 K": 30.8, "600 K": 47.0, "1000 K": 59.4}, "isochoric_heat_capacity_J_per_K_mol_atoms": {"50 K": 7.2, "100 K": 13.3, "200 K": 19.4, "298 K": 21.9, "600 K": 24.1, "1000 K": 24.6}, "isochoric_specific_heat_at_298_K_J_per_g_K": 0.303, "mean_on_site_force_constant_N_per_m": {"Rb": 24, "Ba": 115, "Bi": 429, "O": 120}, "rms_displacement_along_one_axis_at_298_K_Å": {"Rb": 0.156, "Ba": 0.084, "Bi": 0.068, "O": 0.117}, "rms_displacement_along_one_axis_at_0_K_Å": {"Rb": 0.057, "Ba": 0.036, "Bi": 0.027, "O": 0.067}, "rms_displacement_by_axis_at_298_K_Å": {"Rb": {"a": 0.179, "b": 0.152, "c": 0.134}, "Ba": {"a": 0.089, "b": 0.085, "c": 0.076}, "Bi": {"a": 0.068, "b": 0.074, "c": 0.061}, "O": {"a": 0.119, "b": 0.129, "c": 0.101}}}, "ground_state": {"method": "r²SCAN", "program": "dft", "energy_above_hull_meV_per_atom": 0, "magnetic_order": "none"}, "notes_on_the_results": {"notes": ["The zone's boundary is listed only where a wave doubles the cell. The softest mode there has 43% of its kinetic energy on Bi, 40% on Ba and 17% on O, and moves the atoms mostly along a. O moves furthest."]}, "run_times": {"this_property": ["r²SCAN single point, 13 runs (9 atoms, 192 k-points): 12 to 22 s each on 4 vCPUs (AMD EPYC), summing to 4.2 min.", "r²SCAN single point, 33 runs (18 atoms, 96 k-points): 8 to 45 s each on 16 vCPUs, summing to 9.2 min.", "r²SCAN DFPT permittivity and Born charges with their ground state (9 atoms, 96 k-points, further k-points of its own for the field's response): 13 s on 16 vCPUs (Intel Xeon).", "phonopy, phonon spectrum and thermal properties from given force constants (9 atoms): 3 s on 4 vCPUs (Intel Xeon).", "phonopy, phonon density of states from given force constants (9 atoms): 2 s on 4 vCPUs (Intel Xeon).", "phonopy, phonon dispersion from given force constants (9 atoms): 1 s on 4 vCPUs (Intel Xeon).", "Together these used 2.8 vCPU-hours."]}}